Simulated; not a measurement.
{"formula": "Ni4Al3Ge", "space_group": "R3", "property": "Bader charges", "method": {"name": "r²SCAN, with Bader's analysis of the density", "program": "our DFT code", "known_error": "In our tests on over 100 crystals, our DFT code's and VASP's mean charges of an element differed by 0.01 e in the median, and by about 0.3 e at most, in perchlorates, where our DFT code's match a calculation with all the electrons."}, "notes": ["Sites are numbered by element in the order of the structure's list, and are given only where an element's atoms differ by 0.05 e or more.", "A Bader charge is not an oxidation state: in a salt it's usually smaller, and in an alloy it also counts how the atoms share the space.", "Our own script averages the atoms' charges, and gives any maximum of the density on a bond between two like atoms of a non-metal or metalloid to those atoms.", "Electrons between the atoms, as in an electride, count as an atom's unless the density has a maximum there."], "structure": {"cell": {"a": 6.516, "c": 7.869}, "sites": [["Ni", "3a", 0, 0, 0], ["Ni", "9b", 0.0299, 0.2629, 0.4772], ["Al", "9b", 0.1086, 0.7078, 0.9073], ["Ge", "3a", 0, 0, 0.7018]], "relaxed_in": "r²SCAN", "starting_structure": "a calculated one, made by putting other elements into a structure from the Materials Project or the Crystallography Open Database and relaxing it with the learned potential PET-OMat"}, "values": {"mean_charges_e": {"Ni": -1.37, "Al": 1.88, "Ge": -0.17}, "charges_of_unlike_sites_e": {"Ni1": -1.55, "Ni2": -1.31}, "mean_basin_volumes_Å3": {"Ni": 16.1, "Al": 5.9, "Ge": 14.4}}, "ground_state": {"method": "r²SCAN", "program": "our DFT code", "energy_above_hull_meV_per_atom": 29, "magnetic_order": "none"}, "run_times": {"this_property": ["Our DFT code, r²SCAN single point with Bader charges (8 atoms, 1,024 k-points): 81 s on 4 vCPUs (Intel Xeon)."]}}